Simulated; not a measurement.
{"formula": "Zr4NiPd", "space_group": "Cmmm", "property": "electric field gradients and quadrupole couplings", "method": {"name": "r²SCAN", "program": "our DFT code", "known_error": "In our tests on 74 crystals, 83 quadrupole couplings of various elements lay typically 10% from the measured ones, and within 25% four times in five, though small ones can be far off."}, "notes": ["The gradients are for atoms at rest. Vzz is the tensor's principal value of largest size. A coupling is the size of eQVzz/h, for the isotope's tabulated quadrupole moment Q (Stone, IAEA, INDC(NDS)-0833, 2021). A site's number counts its element's sites in the structure's order.", "The gradient at Pd is what is left of large parts that cancel. In our repeats of gradients over 0.3 × 10²¹ V/m² that passed our other checks, our DFT code's and VASP's sizes differed by over a quarter at 3 of 36 sites of Pd and 12 of 55 of Pt.", "The gradient at Ni is less sure than the known error says. In our repeats of gradients over 0.3 × 10²¹ V/m² that passed our other checks, our DFT code's and VASP's sizes differed by over a quarter at 17 of 48 sites of Ni and 12 of 44 of Ir, against 4% of all others."], "caution": "Some of these results are doubtful; see the notes after them.", "structure": {"cell": {"a": 4.649, "b": 10.728, "c": 4.648}, "sites": [["Zr", "4i", 0, 0.3457, 0], ["Zr", "4j", 0, 0.1535, 0.5], ["Ni", "2a", 0, 0, 0], ["Pd", "2c", 0.5, 0, 0.5]], "relaxed_in": "r²SCAN", "starting_structure": "a calculated one from the Open Quantum Materials Database"}, "values": {"sites": {"Zr1": {"Vzz_1e21_V_per_m2": 3.46, "asymmetry": 0.3, "isotope": "91Zr", "quadrupole_coupling_size_MHz": 14.7, "highest_NQR_line_MHz": 4.35}, "Zr2": {"Vzz_1e21_V_per_m2": 3.31, "asymmetry": 0.32, "isotope": "91Zr", "quadrupole_coupling_size_MHz": 14.1, "highest_NQR_line_MHz": 4.14}, "Ni": {"Vzz_1e21_V_per_m2": -1.92, "asymmetry": 0.06, "Vzz_axis": "along b", "isotope": "61Ni", "quadrupole_coupling_size_MHz": 7.53, "highest_NQR_line_MHz": 3.77}, "Pd": {"Vzz_1e21_V_per_m2": -5.12, "asymmetry": 0.02, "isotope": "105Pd", "quadrupole_coupling_size_MHz": 81.7, "highest_NQR_line_MHz": 24.5}}}, "ground_state": {"method": "r²SCAN", "program": "our DFT code", "energy_above_hull_meV_per_atom": 52, "magnetic_order": "none"}, "notes_on_the_results": {"notes": ["By Löwdin's projections, Ni's d orbitals hold 8.85 electrons, and dxy + dx²−y² − (dxz + dyz)/2 − dz² is +0.05, with z along the axis of Vzz. These counts move charge from anions to cations, so they compare only between sites with like neighbours, and to about 0.03 electron. A positive imbalance makes Vzz more positive, but uneven p orbitals, which aren't counted, often outweigh it.", "At Zr1, Zr2 and Pd, a coarser mesh of k-points may change the gradient by up to a quarter, or by 0.04 × 10²¹ V/m² where it is small.", "The remaining notes are on the crystal's structure and ground state.", "Another structure of this formula, one from Alexandria in space group P4/mcc, lies 47 meV per atom below the crystal."]}, "run_times": {"this_property": ["Our DFT code, r²SCAN single point with electric field gradients (6 atoms, 3,456 k-points): 12 s on 16 vCPUs (AMD EPYC).", "Our DFT code, r²SCAN single point with electric field gradients (6 atoms, 1,512 k-points): 46 s on 4 vCPUs (Intel Xeon).", "Our DFT code, r²SCAN single point (6 atoms, 864 k-points): 37 s on 4 vCPUs (Intel Xeon).", "Together these used 8.7 vCPU-minutes."]}}